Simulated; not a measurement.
{"formula": "YBiTe3", "space_group": "R3m", "property": "piezoelectric response", "method": {"name": "r²SCAN+rVV10, from the Berry phases and stresses of strained cells, the Born charges and the vibrations at Γ, at 0 K, with the response to a field in r²SCAN", "program": "dft", "known_error": "In our tests of r²SCAN on three crystals like wurtzite, d₃₃ was 2 to 20% from the measured one, and a soft crystal's coefficients, or those whose electrons' and atoms' parts largely cancel, can be much further off."}, "notes": ["The coefficients are the independent ones of one domain, in Voigt's notation, with x along a and y in the plane of a and b. e is for a held strain, and d for a free crystal. Both change sign in the inverted crystal.", "The remaining notes are on the crystal's structure and ground state.", "The ground state's two gaps alone don't show whether spin–orbit coupling has inverted the bands.", "Without spin–orbit coupling, the gap in r²SCAN+rVV10 of a compound of Pb, Bi or Po can be far wider than the real one, as it is in PbTe and Bi₂Te₃.", "With spin–orbit coupling a gap in r²SCAN+rVV10 is usually too narrow, unless the bands are inverted, so it needn't be nearer the real one than the gap without."], "caution": "Some of these results are doubtful; see the notes after them.", "structure": {"cell": {"a": 4.367, "c": 31.336}, "sites": [["Y", "3a", 0, 0, 0], ["Bi", "3a", 0, 0, 0.2024], ["Te", "3a", 0, 0, 0.385], ["Te", "3a", 0, 0, 0.6053], ["Te", "3a", 0, 0, 0.8155]], "relaxed_in": "r²SCAN+rVV10", "starting_structure": "a calculated one from the Materials Project"}, "values": {"largest_longitudinal_e_C_per_m2": 0.94, "largest_longitudinal_d_pC_per_N": 19.6, "largest_shear_d_pC_per_N": 21.4, "size_of_hydrostatic_d_pC_per_N": 23.4, "largest_longitudinal_g_mV_m_per_N": 124, "largest_thickness_coupling_k2_percent": 11.9, "largest_shear_thickness_coupling_k2_percent": 3.9, "largest_clamped_film_e31f_C_per_m2": 0.5, "largest_harvesting_figure_GPa": 0.72, "e_C_per_m2": {"e15": 0.37, "e22": 0.53, "e31": 0.48, "e33": 0.89}, "d_pC_per_N": {"d15": 12.5, "d22": 8.7, "d31": 1.9, "d33": 19.6}, "elastic_constants_GPa": {"C11": 67.1, "C12": 18.1, "C13": 16.4, "C33": 42.4, "C44": 18.7, "C14": -7.9}}, "ground_state": {"method": "r²SCAN+rVV10", "program": "dft", "energy_above_hull_meV_per_atom": 26, "magnetic_order": "none"}, "notes_on_the_results": {"notes": ["The longitudinal e is largest in size along (x, y, z) = (0.00, 0.75, 0.67), at +0.94 C/m². Of that, +0.11 comes from the electrons with the atoms held, and +0.83 from the atoms' shifts, to which the vibration at 39 cm⁻¹ (44% Te, 41% Bi and 15% Y, by kinetic energy) gives +0.89.", "A plate's most nearly longitudinal thickness vibration has a coupling k² of up to 11.9%, with the plate's normal along c. Along it, the static permittivity with the cell held is 15.7, and the stiffness against stretching is 42 GPa. A shear thickness vibration's k² is up to 3.9%, with the normal along a. Its motion is along (x, y, z) = (0.00, 0.82, −0.57), with an e of 0.64 C/m² in size and a stiffness at zero field of 30.0 GPa. The static permittivity along that normal is 38.2.", "In a film that its substrate holds in the plane, the transverse coefficient e₃₁,f, which is the charge on its faces for a stretch in the plane, is up to 0.50 C/m² in size, with the film's normal along (x, y, z) = (0.00, −0.99, 0.10). With that normal, e₃₁,f is +0.50 C/m² for a stretch along (x, y, z) = (1.00, 0.00, 0.00), against +0.10 for one across that. Of the +0.50, +0.16 comes from the electrons with the atoms held, and +0.34 from the atoms' shifts. The harvesting figure e₃₁,f²/ε is up to 0.72 GPa, with the normal along (x, y, z) = (0.00, −0.98, 0.21), where e₃₁,f is 0.49 C/m² in size and the film's relative permittivity is 38.3.", "In size, the largest longitudinal d is 19.6 pC/N, along c. The largest voltage coefficient g of a plate with electrodes on its faces, which is d over the free crystal's permittivity, both along its normal, is 124 mV m/N, along c. The largest shear coefficient of any cut is 21.4 pC/N in size, with the field along a, and the shear in a plane that contains the field. The hydrostatic coefficient, which is the polarisation that an equal pressure on all sides gives, is 23.4 pC/N in size. For a field along the polar axis, in whichever sense gives the larger result, the least of the three principal strain coefficients is 1.9 pC/N, so the crystal swells in every direction.", "A run warned that its k-mesh is coarse for the Berry phase, since the states at two neighbouring points overlap by only 0.70. So e and the figures that follow from it may be off, by an amount that we haven't tested.", "Spin–orbit coupling more than halves the gap in r²SCAN+rVV10, so these values, which leave it out, may be far off."]}, "run_times": {"this_property": ["r²SCAN+rVV10 finite-difference Γ-point phonons with their ground state (5 atoms, 144 k-points): 69 s on 4 vCPUs (Intel Xeon Platinum 8488C).", "r²SCAN DFPT permittivity and Born charges with their ground state (5 atoms, 144 k-points, further k-points of its own for the field's response): 56 s on 4 vCPUs (AMD EPYC).", "r²SCAN+rVV10 single point with Berry-phase polarisation, 5 runs (5 atoms, 8×8×8 k-mesh): 13 to 54 s each on 4 vCPUs, summing to 3.1 min.", "Together these used 21 vCPU-minutes."]}}